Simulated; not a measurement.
{"formula": "C13H15CdI2N5", "space_group": "P-1", "property": "relaxed structure and formation energy", "method": {"name": "r²SCAN+rVV10", "program": "dft", "known_error": "On molecular and organic crystals with hydrogen in our tests, none with a Hubbard U, it put 14 formation energies 0.1 eV per atom below their measured enthalpies, and made volumes 5% too small, on average. Its competing phases and elements may have used any of our builds. Put on one zero, their energies agreed within 0.13 meV per atom in nine of ten, but about one magnetic run in fifty ended in another state."}, "notes": ["The values with spin–orbit coupling rest on a further run, with no atom moved. All the others leave it out.", "The hull is built from a list of measured and predicted phases of these elements, in the same method. Most of those were relaxed by a learned potential and then loosely by DFT, which in a few left the potential's cell as it was.", "The formation energy leaves out zero-point energy, which matters with so much hydrogen.", "The cohesive energy is relative to free atoms, and not to free molecules.", "An organic compound can lie far above the hull and still keep, since its bonds change only over high barriers.", "The groups are judged by their atoms' distances, and leave out bonds to metals.", "A label such as C1 counts that element's sites, in the structure's order.", "The formation energy is relative to hcp Cd, graphite, N₂ molecules, H₂ molecules and solid I₂.", "Our list of phases has no other structure of this formula, so none was compared.", "In a crystal of molecules, the gap in r²SCAN+rVV10 was typically 35 to 45% narrower than by G₀W₀ in our tests.", "With spin–orbit coupling a gap in r²SCAN+rVV10 is usually too narrow, so it needn't be nearer the real one than the gap without."], "caution": "Some of these results are doubtful; see the notes after them.", "values": {"formation_energy_eV_per_atom": -0.084, "energy_above_hull_meV_per_atom": 199, "cohesive_energy_eV_per_atom": 4.63, "band_gap_eV": 2.78, "gap_is_direct": true, "least_direct_gap_eV": 2.78, "density_g_per_cm3": 2.39, "volume_Å3_per_atom": 11.75, "magnetic_order": "none", "formation_energy_with_spin_orbit_eV_per_atom": -0.083, "band_gap_with_spin_orbit_eV": 2.6, "least_direct_gap_with_spin_orbit_eV": 2.6, "covalent_groups_of_non_metals_per_formula_unit": {"C13H15N5": 1}, "dimensions_of_bonding": 0, "is_polar": false, "nearest_neighbours_Å": {"C–H": 1.08, "N–N": 1.3, "C–N": 1.33, "C–C": 1.36, "Cd–N": 2.25, "Cd–I": 2.73}, "neighbours": {"Cd": "2 N at 2.25 and 2.30 Å (93° apart) and 2 I at 2.73 and 2.74 Å [CdN₂I₂ tetrahedron, angles 93 to 119°]", "C1": "2 H at 1.09 Å (110° apart) and 2 N at 1.45 Å (N–C–N 110°)", "C2, C7 and C9": "2 C at 1.36 to 1.48 Å and 1 N at 1.37 to 1.38 Å", "C3": "2 N at 1.33 and 1.36 Å and 1 C at 1.49 Å", "C4": "1 H at 1.08 Å, 1 C at 1.36 Å and 1 N at 1.38 Å (C–C–N 107°)", "C5 and C6": "3 H at 1.09 Å and 1 C at 1.48 to 1.53 Å", "C8": "2 H at 1.09 Å (106° apart) and 2 C at 1.49 and 1.53 Å (C–C–C 114°)", "C10, C11, C12 and C13": "1 H at 1.08 Å and 2 C at 1.38 to 1.41 Å (C–C–C 116 to 122°)", "N1": "3 C (1 at 1.36, 1 at 1.38 and 1 at 1.45 Å)", "N2": "2 C at 1.33 and 1.38 Å (108° apart) and 1 Cd at 2.25 Å", "N3": "2 N at 1.30 and 1.34 Å (108° apart)", "N4": "1 N at 1.34 Å and 2 C at 1.37 and 1.45 Å", "N5": "1 N at 1.30 Å, 1 C at 1.37 Å (N–N–C 110°) and 1 Cd at 2.30 Å", "H1, H2, H3, H4, H5, H6, H7, H8, H9, H10, H11, H12, H13, H14 and H15": "1 C at 1.08 to 1.09 Å", "I1 and I2": "1 Cd at 2.73 to 2.74 Å"}, "lowest_mixture_of_other_formulas": [{"formula": "C", "share_of_atoms": 0.361}, {"formula": "NH3", "space_group": "P2_13", "share_of_atoms": 0.333, "formation_energy_eV_per_atom": -0.365, "structure_is_from": "the Materials Project"}, {"formula": "Cd(NH3)2I2", "space_group": "C2/m", "share_of_atoms": 0.306, "formation_energy_eV_per_atom": -0.53, "structure_is_by_analogy": true}], "energy_above_that_mixture_meV_per_atom": 199}, "structure": {"cell": {"a": 7.956, "b": 10.013, "c": 11.527, "alpha": 75.93, "beta": 77.5, "gamma": 74.18}, "sites": [["Cd", "2i", 0.1894, 0.2008, 0.2566], ["C", "2i", 0.0307, 0.2289, 0.7596], ["C", "2i", 0.104, 0.8284, 0.4992], ["C", "2i", 0.1213, 0.2363, 0.5339], ["C", "2i", 0.1283, 0.8304, 0.3784], ["C", "2i", 0.2209, 0.8584, 0.5689], ["C", "2i", 0.2528, 0.4479, 0.5048], ["C", "2i", 0.2817, 0.6437, 0.1646], ["C", "2i", 0.2858, 0.2876, 0.5141], ["C", "2i", 0.3561, 0.498, 0.174], ["C", "2i", 0.3601, 0.4547, 0.8934], ["C", "2i", 0.3828, 0.7447, 0.1205], ["C", "2i", 0.437, 0.3081, 0.9072], ["C", "2i", 0.4612, 0.5543, 0.8544], ["N", "2i", 0.0138, 0.2107, 0.6419], ["N", "2i", 0.0529, 0.2115, 0.4477], ["N", "2i", 0.0711, 0.523, 0.2349], ["N", "2i", 0.1049, 0.6519, 0.2048], ["N", "2i", 0.2193, 0.4307, 0.2153], ["H", "2i", 0.0156, 0.1333, 0.8268], ["H", "2i", 0.1594, 0.2489, 0.7564], ["H", "2i", 0.1486, 0.9345, 0.6262], ["H", "2i", 0.1649, 0.5058, 0.4394], ["H", "2i", 0.1923, 0.4789, 0.5916], ["H", "2i", 0.2333, 0.8563, 0.307], ["H", "2i", 0.2176, 0.4899, 0.9163], ["H", "2i", 0.2794, 0.7625, 0.6296], ["H", "2i", 0.3275, 0.9005, 0.5075], ["H", "2i", 0.3254, 0.8576, 0.1075], ["H", "2i", 0.3636, 0.2304, 0.586], ["H", "2i", 0.3656, 0.2575, 0.4304], ["H", "2i", 0.3779, 0.4805, 0.4748], ["H", "2i", 0.3521, 0.2342, 0.9418], ["H", "2i", 0.4029, 0.6666, 0.8476], ["I", "2i", 0.0056, 0.172, 0.0932], ["I", "2i", 0.4746, 0.9678, 0.7625]], "relaxed_in": "r²SCAN+rVV10", "before_relaxation": {"source": "a measured one from the Crystallography Open Database", "space_group": "P-1", "cell": {"a": 8.135, "b": 10.172, "c": 11.645, "alpha": 76.48, "beta": 77.75, "gamma": 74.03}, "sites": [["Cd", "2i", 0.1912, 0.2094, 0.2551], ["C", "2i", 0.0235, 0.227, 0.7579], ["C", "2i", 0.1002, 0.8248, 0.5033], ["C", "2i", 0.1181, 0.2355, 0.5338], ["C", "2i", 0.1276, 0.8248, 0.3869], ["C", "2i", 0.2133, 0.847, 0.5756], ["C", "2i", 0.2633, 0.4357, 0.5147], ["C", "2i", 0.2829, 0.6432, 0.1682], ["C", "2i", 0.2846, 0.2803, 0.5228], ["C", "2i", 0.3526, 0.5044, 0.1745], ["C", "2i", 0.3665, 0.4544, 0.8896], ["C", "2i", 0.3823, 0.7453, 0.1266], ["C", "2i", 0.4448, 0.3058, 0.9052], ["C", "2i", 0.4686, 0.5497, 0.8522], ["N", "2i", 0.0115, 0.2107, 0.6384], ["N", "2i", 0.0571, 0.2152, 0.4461], ["N", "2i", 0.0756, 0.5289, 0.2346], ["N", "2i", 0.1084, 0.6557, 0.2058], ["N", "2i", 0.2196, 0.4367, 0.2159], ["H", "2i", 0.0101, 0.1428, 0.815], ["H", "2i", 0.137, 0.2407, 0.7577], ["H", "2i", 0.1474, 0.9111, 0.6268], ["H", "2i", 0.1884, 0.4873, 0.4575], ["H", "2i", 0.2135, 0.4599, 0.5916], ["H", "2i", 0.2229, 0.8451, 0.3323], ["H", "2i", 0.2467, 0.4856, 0.9048], ["H", "2i", 0.2618, 0.7599, 0.6236], ["H", "2i", 0.305, 0.8845, 0.524], ["H", "2i", 0.3326, 0.84, 0.1215], ["H", "2i", 0.3404, 0.2304, 0.5915], ["H", "2i", 0.3615, 0.2528, 0.452], ["H", "2i", 0.3744, 0.4578, 0.4898], ["H", "2i", 0.3745, 0.2437, 0.9379], ["H", "2i", 0.4209, 0.6449, 0.8452], ["I", "2i", 0.0143, 0.1788, 0.0937], ["I", "2i", 0.4841, 0.9598, 0.7584]]}}, "measured": ["Measured at an unlisted temperature: a = 8.135 Å, b = 10.172 Å, c = 11.645 Å, α = 76.48°, β = 77.75° and γ = 74.03° (Zeitschrift für Kristallographie - New Crystal Structures, 2018; COD 8106391). The relaxed volume is 4.9% smaller. In the measured cell, the relaxed fractional coordinates put every atom but H within 0.17 Å of its measured place, and every H within 0.31 Å. A measured place of H is often rough, above all where it was found with X-rays, which hardly see H and put it too near the atom that it is bonded to."], "notes_on_the_results": {"notes": ["DFT reaches this structure both by itself and after a learned potential has taken the relaxation's first steps. No distortion of lower symmetry was looked for, except any that an order of spins or orbitals brings, so the crystal may be unstable against one.", "The strongest bonds, judged by their lengths, form separate Cd₂C₂₆N₁₀H₃₀I₄ groups, and the shortest contact between those is H–H at 2.30 Å. Between atoms other than H it is C–C at 3.36 Å.", "No moments survive from a start with parallel spins.", "The band gap is direct, at Γ. The valence bands are as high at the zone-boundary point k = (0, 0, 0.5), to within 0.01 eV. Here k is in the reciprocal axes of the conventional cell.", "Its band edges weren't searched for again with spin–orbit coupling, so its gap with that may be too wide."]}, "run_times": {"relaxation_and_ground_state": ["The learned potential PET-MAD, first guess at the structure, which DFT may not use (72 atoms): 52 s on 4 vCPUs (AMD EPYC).", "r²SCAN+rVV10 single point, 3 runs (72 atoms): from 12 s (8 k-points) to 37 s (12 k-points, spin-polarised) on 16 vCPUs (Intel Xeon), summing to 84 s.", "r²SCAN+rVV10 relaxation, 4 runs (72 atoms): from 42 s (8 k-points, 7 steps) to 85 s (12 k-points, 12 steps) on 16 vCPUs (Intel Xeon), summing to 3.6 min.", "r²SCAN+rVV10 single point with band energies, 2 runs (72 atoms, 12 k-points): 29 s (bands at 37 k-points) and 72 s (bands at 67 k-points) on 16 vCPUs (Intel Xeon).", "r²SCAN+rVV10+SOC single point with band energies (72 atoms, 8 k-points, bands at 11 k-points): 32 s on 16 vCPUs (Intel Xeon).", "Together these used 2.0 vCPU-hours."]}}